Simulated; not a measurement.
{"material": "amorphous Ge₂₉Sb₁₉Si₁₃Se₃₉", "nominal_atomic_percent": {"Ge": 29.0, "Sb": 19.0, "Se": 39.0, "Si": 13.0}, "how_its_cells_were_made": "A learned potential (a NEP) cooled 6 melts of about 100 atoms (starting temperature 1200 K) at 0.7 K/ps, under 0.3 GPa, and another, PET-MAD, annealed them. VASP, in r²SCAN+rVV10 without spin, then relaxed each glass's atoms and volume at 0 K. The melts were cooled under a load, which was chosen to bring six trial glasses near their measured densities. So fast a quench leaves more disorder than a real glass has, and the composition may really crystallise or unmix.", "cell": "Number 1 of 6. One cell's values scatter about the glass's.", "atoms_in_the_cell": {"Ge": 28, "Sb": 18, "Se": 38, "Si": 13}, "structure": {"method": "A learned potential's quench, last relaxed in r²SCAN+rVV10 by our DFT code.", "cubic_cell_side_angstrom": 14.075, "positions_angstrom": {"Ge": [[10.55, 3.85, 13.28], [9.27, 12.15, 4.72], [1.14, 5.99, 7.61], [3.5, 6.51, 13.08], [9.63, 1.56, 13.1], [2.8, 9.16, 11.71], [5.69, 1.61, 9.81], [3.04, 2.69, 12.33], [9.21, 0.95, 1.48], [10.28, 5.62, 11.56], [12.22, 5.57, 10.0], [3.48, 3.97, 5.17], [8.13, 4.93, 10.56], [6.08, 1.65, 7.32], [12.26, 3.73, 2.33], [11.23, 11.35, 1.49], [0.48, 8.54, 8.6], [9.02, 4.24, 8.39], [7.99, 2.98, 6.5], [2.45, 0.79, 7.75], [8.1, 4.5, 4.6], [13.32, 10.21, 0.69], [9.38, 0.24, 8.08], [11.48, 13.83, 1.57], [4.85, 4.04, 1.12], [11.42, 3.8, 8.48], [4.46, 5.26, 3.25], [6.07, 12.47, 9.16]], "Sb": [[10.56, 5.61, 4.91], [12.1, 3.38, 5.96], [6.19, 6.69, 10.13], [8.4, 1.26, 10.54], [4.03, 1.38, 5.64], [7.62, 12.76, 11.35], [12.85, 13.43, 3.94], [6.2, 6.78, 13.01], [6.57, 3.95, 12.58], [4.5, 3.93, 10.45], [7.16, 13.31, 6.93], [2.3, 4.37, 0.2], [12.22, 0.66, 13.23], [10.0, 1.41, 5.73], [9.13, 6.6, 7.18], [8.03, 3.38, 2.09], [9.64, 11.06, 10.07], [3.61, 13.41, 9.78]], "Se": [[10.94, 12.57, 8.45], [3.99, 12.44, 1.36], [11.48, 11.21, 3.97], [0.3, 9.61, 2.76], [9.19, 10.25, 1.08], [2.39, 11.65, 4.99], [3.93, 9.58, 8.01], [13.98, 6.69, 5.6], [7.79, 7.49, 2.71], [7.35, 13.53, 1.51], [8.86, 9.9, 5.66], [3.48, 5.63, 6.9], [1.35, 3.56, 4.15], [6.13, 10.73, 3.26], [1.08, 10.37, 10.36], [13.48, 10.2, 7.06], [5.87, 7.81, 5.65], [11.57, 11.08, 11.88], [13.42, 8.29, 13.33], [0.59, 11.9, 13.68], [7.39, 8.91, 9.34], [13.39, 5.9, 2.11], [5.02, 1.97, 2.48], [2.76, 6.95, 3.11], [1.61, 2.94, 8.43], [10.11, 4.88, 1.39], [12.86, 3.15, 13.89], [12.16, 1.89, 9.79], [0.31, 13.81, 7.3], [2.72, 8.63, 14.02], [4.83, 10.36, 11.67], [1.19, 1.25, 11.66], [0.12, 4.78, 11.09], [4.5, 0.92, 13.04], [1.57, 0.92, 1.5], [2.72, 7.01, 10.81], [9.82, 7.8, 12.44], [10.81, 8.39, 8.13]], "Si": [[1.1, 11.69, 6.92], [7.25, 9.06, 4.33], [5.56, 10.2, 9.48], [0.19, 2.68, 10.21], [0.79, 11.78, 3.34], [0.89, 5.75, 3.77], [3.82, 0.62, 1.1], [12.43, 7.9, 9.67], [2.55, 11.26, 8.72], [1.72, 12.7, 1.41], [8.12, 11.67, 2.61], [11.79, 8.79, 11.81], [6.47, 6.23, 4.1]]}}, "density": {"method": "The volume that VASP's r²SCAN+rVV10 gave after the learned potential's quench.", "known_error": "It was about 4% under the measured density in 32 chalcogenide glasses and films.", "g_per_cm3": 4.52}, "thermal_conductivity": {"method": "Calculated by the harmonic theory of Allen and Feldman, in r²SCAN+rVV10 without spin, by our plane-wave PAW DFT code. That relaxed the cell's atoms again at its volume, to 0.003 eV/Å, and found its force constants by perturbation theory, at 300 eV and Γ. They were interpolated to 4×4×4 wavevectors. The long-ranged forces of the Born charges are left out in this cell, where the filled and empty levels at that k-point, which may be a defect's, lie within 0.5 eV, and the levels there are smeared by 0.05 eV. A mode's diffusivity sums its couplings to the others by the heat flux, and we gave that sum's delta function a Gaussian's standard deviation of 0.47 meV, which is four spacings of the lower half of the modes. The modes have Bose–Einstein statistics, and the structure is frozen at every temperature. Anharmonicity, the long free paths of sound waves, any electrons' heat and a film's interfaces are left out.", "known_error": "It usually reads low, and it failed its check on changes. For about 35 chalcogenide glasses and films at room temperature, it gave a median of about 0.75 of the measured value, and 0.6 to 1.15 for eight in ten. Most bulk selenides read about 0.7, as did Ge₂Sb₂Te₅, the best-measured film, while one laboratory's films and two Te-rich glasses mostly read high. It followed the changes among bulk Ge–Ga–Se glasses, but among like tellurides it did worse than assuming none. Other temperatures are unchecked, and many such glasses soften or crystallise below 600 K.", "at_300_k_w_per_m_k": 0.154, "along_x_y_and_z_at_300_k_w_per_m_k": [0.165, 0.164, 0.134], "by_temperature_w_per_m_k": {"100 K": 0.139, "150 K": 0.148, "200 K": 0.151, "250 K": 0.153, "300 K": 0.154, "400 K": 0.155, "500 K": 0.156, "600 K": 0.156}}, "run_times": ["r²SCAN+rVV10 relaxation, perturbation theory and Allen–Feldman sums in our DFT code (97 atoms): 707 s on 16 vCPUs (AMD EPYC)."]}